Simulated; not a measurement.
{"formula": "TiV2Ga3", "space_group": "Cmmm", "property": "electric field gradients and quadrupole couplings", "method": {"name": "r²SCAN", "program": "dft", "known_error": "In our tests on 74 crystals, none a known magnet or with a U, 83 quadrupole couplings lay typically 10% from the measured ones, but small ones can be far off, and in four salts with nearly degenerate d orbitals Fe's Mössbauer splittings were mostly 1.6 to 3 times too large."}, "notes": ["The gradients are for atoms at rest. Vzz is the tensor's principal value of largest size. A coupling is the size of eQVzz/h, for the isotope's tabulated quadrupole moment Q (Stone, IAEA, INDC(NDS)-0833, 2021). A site's number counts its element's sites in the structure's order.", "The gradients are those of the magnetic state, whose order, uneven filling of the orbitals or slight distortion can give a site a gradient or an asymmetry that the structure's symmetry forbids. Where it makes a site's atoms differ, the largest is given. An NQR line leaves out the hyperfine field of that order, which would split it.", "The remaining notes are on the crystal's structure and ground state.", "r²SCAN's large moments on V made several metals' volumes over 5% too large in our tests."], "caution": "Some of these results are doubtful; see the notes after them.", "values": {"sites": {"Ti": {"Vzz_1e21_V_per_m2": 2.59, "asymmetry": 0.1, "isotope": "49Ti", "quadrupole_coupling_size_MHz": 15.5, "highest_NQR_line_MHz": 3.31}, "V": {"Vzz_1e21_V_per_m2": 1.93, "asymmetry": 0.15, "isotope": "51V", "quadrupole_coupling_size_MHz": 2.42, "highest_NQR_line_MHz": 0.518}, "Ga1": {"Vzz_1e21_V_per_m2": -7.12, "asymmetry": 0.31, "Vzz_axis": "along c", "isotope": "69Ga", "quadrupole_coupling_size_MHz": 29.4, "highest_NQR_line_MHz": 15.0}, "Ga2": {"Vzz_1e21_V_per_m2": -7.68, "asymmetry": 0.15, "Vzz_axis": "along c", "isotope": "69Ga", "quadrupole_coupling_size_MHz": 31.8, "highest_NQR_line_MHz": 15.9}}}, "structure": {"cell": {"a": 3.891, "b": 11.53, "c": 3.925}, "sites": [["Ti", "2a", 0, 0, 0], ["V", "4i", 0, 0.3266, 0], ["Ga", "2c", 0.5, 0, 0.5], ["Ga", "4j", 0, 0.1664, 0.5]], "relaxed_in": "r²SCAN", "starting_structure": "a calculated one from the Alexandria database"}, "ground_state": {"method": "r²SCAN", "program": "dft", "energy_above_hull_meV_per_atom": 0, "magnetic_order": "antiferromagnetic"}, "notes_on_the_results": {"notes": ["By Löwdin's projections, Ga1's p orbital along the axis of Vzz holds 1.00 electrons, and the two across it 0.76 each on average; Ga2's p orbital along the axis of Vzz holds 1.00 electrons, and the two across it 0.76 each on average. These counts move charge from anions to cations, so they compare only between sites with like neighbours, and to about 0.03 electron. In our tests such counts followed large changes of a gradient, but not always those of about 10%.", "At Ti and V, a coarser mesh of k-points may change the gradient by up to a quarter, or by 0.04 × 10²¹ V/m² where it is small.", "The remaining notes are on the crystal's structure and ground state.", "Only some starts reach its moments, and DFT often gives such a metal moments that the real one lacks, so this one's may not be real."]}, "run_times": {"this_property": ["r²SCAN single point with electric field gradients, 2 runs (12 atoms, spin-polarised): 22 s (540 k-points) and 35 s (1,080 k-points) on 16 vCPUs (AMD EPYC).", "r²SCAN single point (12 atoms, 540 k-points, spin-polarised): 31 s on 16 vCPUs (AMD EPYC).", "Together these used 23 vCPU-minutes."]}}